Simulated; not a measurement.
{"formula": "Sb2P5O16", "space_group": "Pc", "property": "effective masses", "method": {"name": "r²SCAN without spin–orbit coupling or phonons, as the bare bands' conductivity masses, averaged over each edge's carriers at 300 K", "program": "The DFT code and BoltzTraP2 26.3.1"}, "notes": ["A carrier's mass is the harmonic mean over directions.", "The distance to the next band is the least at one k-point, among the states within 0.1 eV of the edge.", "A density-of-states mass is that of one band with both spins which would hold as many carriers.", "The moments are held in their order, which a real crystal may have lost at 300 K. Another order, even of nearly the same energy, can halve or double a heavy mass.", "Values are capped at 50 mₑ. A heavier mass is only rough, and the interpolation's noise can make it far too light.", "Coordinates of k are in the reciprocal axes of the conventional cell.", "The remaining notes are on the crystal's structure and ground state.", "r²SCAN can choose the wrong magnetic order, or give one to a crystal that really has none."], "caution": "Some of these results are doubtful; see the notes after them.", "structure": {"cell": {"a": 7.311, "b": 10.575, "c": 10.509, "beta": 111.26}, "sites": [["Sb", "2a", 0, 0.1222, 0], ["Sb", "2a", 0.4669, 0.3652, 0.3994], ["P", "2a", 0.1912, 0.102, 0.3428], ["P", "2a", 0.3269, 0.3908, 0.0564], ["P", "2a", 0.5838, 0.0455, 0.3632], ["P", "2a", 0.6064, 0.1911, 0.7445], ["P", "2a", 0.6705, 0.3302, 0.99], ["O", "2a", 0.0754, 0.0586, 0.4285], ["O", "2a", 0.1043, 0.0502, 0.1966], ["O", "2a", 0.1806, 0.2867, 0.9921], ["O", "2a", 0.2208, 0.2438, 0.3459], ["O", "2a", 0.2987, 0.502, 0.9588], ["O", "2a", 0.3386, 0.4313, 0.198], ["O", "2a", 0.4003, 0.0312, 0.41], ["O", "2a", 0.5308, 0.0488, 0.7351], ["O", "2a", 0.5096, 0.2545, 0.6133], ["O", "2a", 0.542, 0.3317, 0.0815], ["O", "2a", 0.5373, 0.2468, 0.8615], ["O", "2a", 0.5958, 0.1752, 0.3156], ["O", "2a", 0.7026, 0.4571, 0.9437], ["O", "2a", 0.7531, 0.0115, 0.9798], ["O", "2a", 0.8302, 0.188, 0.8021], ["O", "2a", 0.8505, 0.2524, 0.0705]], "relaxed_in": "r²SCAN", "starting_structure": "a calculated one from the Materials Project"}, "values": {"electron_mass_mₑ": 8.6, "electron_masses_by_direction_mₑ": {"at 11° from the normal to the bc plane": 4.5, "along b": 14, "at 11° from c": 18}, "electron_density_of_states_mass_mₑ": 3.5, "effective_density_of_conduction_states_at_300_K_per_cm3": 1.6e+20, "conduction_bottom_at": "zone-boundary point k = (0, 0.5, 0)", "distance_to_the_next_conduction_band_of_its_spin_eV": 0.0, "distance_to_the_conduction_bottom_of_the_other_spin_eV": 3.81, "hole_mass_mₑ": 6.6, "hole_masses_by_direction_mₑ": {"along b": 3.3, "at 18° from the normal to the bc plane": 7.1, "at 18° from c": "over 50"}, "hole_density_of_states_mass_mₑ": 4.5, "effective_density_of_valence_states_at_300_K_per_cm3": 2.4e+20, "valence_top_at": "zone-boundary point k = (0.5, 0, 0)", "distance_to_the_next_valence_band_of_its_spin_eV": 0.0, "distance_to_the_valence_top_of_the_other_spin_eV": 0.72}, "ground_state": {"method": "r²SCAN", "program": "dft", "energy_above_hull_meV_per_atom": 54, "magnetic_order": "ferromagnetic", "kind_of_order_is_decided_in_this_method": false}, "notes_on_the_results": {"notes": ["Holes, whose edge lies at the zone-boundary point k = (0.5, 0, 0): 3.32 mₑ along b, 7.12 at 18° from the normal to the bc plane and 64 at 18° from c, with a harmonic mean of 6.57. Their density-of-states mass, that of one band with both spins which would hold as many carriers as all their valleys do, is 4.46 mₑ. At the edge's own wavevector, the next band of its spin lies 0.11 eV lower. Among the states within 0.1 eV of the edge, that vertical distance falls to zero. The other spin's edge lies about 0.72 eV lower.", "The gap of these bands, 0.68 eV, is well under HSE06's, 1.41, so their edges may be other states than the real ones, or have other shapes.", "The remaining notes are on the crystal's structure and ground state.", "The magnetic order is undecided, since the lowest states are too close to rank with confidence.", "The gap depends on the order: in r²SCAN and on the same k-points, another state, with opposed spins and no net moment, has a gap that is 0.15 eV wider.", "Where a spin is spread over several atoms, as here, the gap in r²SCAN was typically about half of HSE06's in our tests.", "By the formula's charges, its Sb has a partly filled s shell, so in the real crystal those ions may split into two valences, and have no moments. In our tests the lowest forms of BaBiO₃, SrBiO₃ and BiO₂ had two Bi sites and no moments."], "on_the_method": {"known_error": "We have no test on magnets or on bands as narrow as its electrons' and holes', whose masses depend strongly on the functional, and whose real carriers often hop as small polarons."}}, "run_times": {"this_property": ["r²SCAN single point with band energies, 5 runs (46 atoms, 48 k-points, spin-polarised): from 1.9 min (bands at 28 k-points) to 15 min (bands at 320 k-points) on 16 vCPUs (AMD EPYC), summing to 34 min.", "BoltzTraP2, band interpolation and Boltzmann transport (46 atoms, 4 bands, 262 irreducible k-points): 4 s on 4 vCPUs (AMD EPYC).", "Together these used 9.1 vCPU-hours."]}}